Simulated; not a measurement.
{"formula": "Mn(HSO4)2·H2O", "space_group": "P2_1/c", "property": "Bader charges", "method": {"name": "r²SCAN+U+rVV10 (U = 1.7 eV on Mn), with Bader's analysis of the density", "program": "our DFT code", "known_error": "In our tests on over 100 crystals, our DFT code's and VASP's mean charges of an element differed by 0.01 e in the median, and by about 0.3 e at most, in perchlorates, where our DFT code's match a calculation with all the electrons."}, "notes": ["Sites are numbered by element in the order of the structure's list, and are given only where an element's atoms differ by 0.05 e or more.", "A Bader charge is not an oxidation state: in a salt it's usually smaller, and in an alloy it also counts how the atoms share the space.", "Our own script averages the atoms' charges, and gives any maximum of the density on a bond between two like atoms of a non-metal or metalloid to those atoms.", "The remaining notes are on the crystal's structure and ground state.", "In our tests on oxides of divalent Mn or Ni, the gap in r²SCAN with a U was mostly too narrow, by up to 1.8 eV.", "r²SCAN+U+rVV10 can choose the wrong magnetic order, or give one to a crystal that really has none."], "caution": "The crystal's structure or ground state is in some doubt; see the notes after the results.", "structure": {"cell": {"a": 8.571, "b": 4.964, "c": 16.204, "beta": 110.28}, "sites": [["Mn", "4e", 0.2421, 0.2517, 0.4895], ["H", "4e", 0.1583, 0.0638, 0.7366], ["H", "4e", 0.1935, 0.615, 0.7451], ["H", "4e", 0.3087, 0.7227, 0.3245], ["H", "4e", 0.4151, 0.7361, 0.2253], ["S", "4e", -0.0031, 0.7436, 0.8835], ["S", "4e", 0.4721, 0.7399, 0.1063], ["O", "4e", 0.0308, 0.0292, 0.9013], ["O", "4e", 0.0965, 0.2395, 0.7189], ["O", "4e", 0.1162, 0.1273, 0.577], ["O", "4e", 0.1486, 0.584, 0.9011], ["O", "4e", 0.2609, 0.7222, 0.2605], ["O", "4e", 0.3168, 0.6132, 0.5667], ["O", "4e", 0.385, 0.132, 0.9074], ["O", "4e", 0.4571, 0.0447, 0.5808], ["O", "4e", 0.4829, 0.247, 0.7923]], "relaxed_in": "r²SCAN+U+rVV10 (U = 1.7 eV on Mn)", "starting_structure": "a calculated one from the Materials Project"}, "values": {"mean_charges_e": {"Mn": 1.66, "H": 0.65, "S": 4.07, "O": -1.38}, "charges_of_unlike_sites_e": {"O1": -1.42, "O2": -1.33, "O3": -1.42, "O4": -1.42, "O5": -1.21, "O6": -1.42, "O7": -1.43, "O8": -1.42, "O9": -1.34}, "mean_basin_volumes_Å3": {"Mn": 9.9, "H": 1.6, "S": 3.6, "O": 15.3}}, "ground_state": {"method": "r²SCAN+U+rVV10", "program": "our DFT code", "energy_above_hull_meV_per_atom": 0, "magnetic_order": "antiferromagnetic", "kind_of_order_is_decided_in_this_method": false}, "notes_on_the_results": {"notes": ["The remaining notes are on the crystal's structure and ground state.", "The magnetic order is undecided, since the lowest states are too close to rank with confidence.", "The gap depends on the order: in r²SCAN+U+rVV10 and on the same k-points, another state, with a net moment of 2.5 μB per formula unit, has a gap that is 0.17 eV narrower."]}, "run_times": {"this_property": ["Our DFT code, r²SCAN+U+rVV10 single point with Bader charges (64 atoms, 70 k-points, spin-polarised): 3.3 min on 16 vCPUs (AMD EPYC)."]}}